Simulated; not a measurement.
{"kind": "a ferroelectric domain wall in a random alloy", "material": "Ga₀.₈₁₅Sc₀.₁₈₅N", "phase": "wurtzite (P6₃mc), whose non-polar parent has flat hexagonal layers. That phase is assumed, and needn't be the stable one, nor switch in practice", "condition": "on its own relaxed lattice", "wall": "180° wall on (21-30), an IDB* with a kink every 2½ cells, whose step moves those kinks", "method": "Plane-wave PAW DFT at 0 K, with no applied field and no zero-point energy, in the DFT code, whose builds are named with the runs below. The main method is r²SCAN+rVV10, on whose forces the structures were relaxed. The periodic cell has 216 sites and two walls, and is 29 Å long. It holds one random arrangement (number 1), with the guests spread evenly over the planes, and its lattice is the single domain's, relaxed in the host's shape. The wall's energy is the mean of four walls, from two cells in which the domains have changed places, so that the alloy's local preference for either domain cancels. One wall was then put at four places, 1.1 Å apart, which climbing elastic bands join. The learned potential PET-MAD proposed starts and steps. It relaxed 6 shaken copies of each single domain, 11 of each place of the wall and several starting paths for each band, and DFT tried the lowest. A copy of a single domain in which a row had reversed wasn't counted, though in a rich alloy one can be lower. The values in r²SCAN, PBEsol, LDA and HSE06 are single points on the main method's structures, stretched as each one's lattice of the pure host is, which tend to agree better than separate relaxations would. In a rich alloy the pure host's stretch leaves the other methods under stress. The DFT code's energies are on a shifted 2×2×1 k-mesh, at a cutoff of 540 eV (510 in HSE06). Its search for lower electronic states was on for each of those points, which were closed shells, without spin. Each step reverses only two columns, so its barrier goes by the few cations in those, and no mean is given.", "numerical_checks": "One arrangement in a small cell is only a sample. Along one series of AlScN the wall's energy strayed from a smooth trend by up to about 20%. Barriers hold only for the cell that is named, since in AlN eight lone defects' effects on one changed by 100% of their mean size, on average, in a cell of twice the area.", "series": ["The 180° wall on (21-30), an IDB* with a kink every 2½ cells, whose step moves those kinks, in GaN alloyed with Sc, in arrangement 1, changing the share of its Ga that is replaced", "The 180° wall on (21-30), an IDB* with a kink every 2½ cells, whose step moves those kinks, in GaN with about 19% of its Ga replaced, in arrangement 1, changing the guests"], "lab_check": "No measured barrier or binding energy was found, nor any directly measured wall energy, so those are unchecked. The main method met five of six marks on walls' structure and gap, which were set beforehand. At GaN's (10-10) wall one domain's Ga layers lie 7.5 pm along c from the other's N layers, against a measured 8 ± 1 (7% less), and the wall expands by 4.7 pm, against 0 ± 4, which is the miss (1.7% of the planes' spacing; Labat et al., doi:10.1021/acsnano.5b03857). That plane is lower than (11-20), as is seen. The gap there is unchanged within 0.4%, where luminescence suggests a fall of 0.55% (arXiv:1607.04036). That met its mark only barely, so small changes of a gap shouldn't be trusted. In GaN with 31% Sc, the steps between facing columns are 2% larger for the metals, and 15% smaller for N, than those imaged in a film that its authors modelled at that share (arXiv:2312.08645).", "wall_energy_mJ_per_m2": {"r²SCAN+rVV10": 297, "r²SCAN": 280, "PBEsol": 272, "LDA": 294, "HSE06": 269}, "agreement": "The methods agree on the sign of the wall's energy, and span 9% of the largest value.", "frame": "The wall lies in the xy plane, with the domain A above it and B below, and a step moves it upwards, so that B grows. From the non-polar parent, A's cations are shifted against its anions towards +x, and B's towards −x, and at a 90° wall both towards +z as well. A row is a line of atoms along x.", "steps": [{"band": 1, "cations_in_the_rows_that_reverse": {"Ga": 3, "Sc": 1}, "barrier_upwards_and_downwards_eV": {"r²SCAN+rVV10": [0.881, 0.823], "r²SCAN": [0.886, 0.834], "PBEsol": [0.845, 0.803], "LDA": [0.877, 0.833], "HSE06": [0.897, 0.849]}}, {"band": 2, "cations_in_the_rows_that_reverse": {"Ga": 3, "Sc": 1}, "barrier_upwards_and_downwards_eV": {"r²SCAN+rVV10": [0.824, 0.955], "r²SCAN": [0.836, 0.958], "PBEsol": [0.792, 0.905], "LDA": [0.809, 0.941], "HSE06": [0.848, 0.967]}}, {"band": 3, "cations_in_the_rows_that_reverse": {"Ga": 3, "Sc": 1}, "barrier_upwards_and_downwards_eV": {"r²SCAN+rVV10": [0.791, 0.733], "r²SCAN": [0.78, 0.73], "PBEsol": [0.746, 0.688], "LDA": [0.805, 0.728], "HSE06": [0.774, 0.729]}}], "in_r²SCAN+rVV10": {"lattice_Å": {"a": 3.239, "c": 5.208}, "shift_between_the_domains_as_a_share_of_the_pure_host's": 0.979, "wall's_area_in_the_cell_Å2": 89.3, "pure_host's_wall_energy_mJ_per_m2": 390, "bonds_and_charges": {"about": "An ion's neighbours are the counter-ions within 1.27 times the mean of its three shortest bonds.", "in_a_single_domain": {"Ga": {"ions_by_number_of_neighbours": {"4": 88}, "shortest_mean_longest_bond_Å": [1.914, 1.954, 1.998], "least_and_most_Bader_charge": [1.64, 1.67]}, "N": {"least_and_most_Bader_charge": [-1.79, -1.66]}, "Sc": {"ions_by_number_of_neighbours": {"4": 20}, "shortest_mean_longest_bond_Å": [2.034, 2.065, 2.098], "least_and_most_Bader_charge": [1.88, 1.9]}}, "within_2.9_Å_of_the_walls": {"Ga": {"ions_by_number_of_neighbours": {"4": 39}, "shortest_mean_longest_bond_Å": [1.898, 1.951, 2.039], "least_and_most_Bader_charge": [1.63, 1.68]}, "N": {"least_and_most_Bader_charge": [-1.79, -1.66]}, "Sc": {"ions_by_number_of_neighbours": {"4": 9}, "shortest_mean_longest_bond_Å": [2.017, 2.061, 2.117], "least_and_most_Bader_charge": [1.88, 1.91]}}}}, "gap_on_the_k-mesh,_which_misses_Γ,_in_a_single_domain_and_with_the_walls_eV": {"r²SCAN+rVV10": [3.53, 3.47], "HSE06": [4.34, 4.28]}, "structure_in_r²SCAN+rVV10": {"about": "The atoms within 2.9 Å of the plane where the domains were joined, in Å.", "cell": [[10.416, 0.0, 0.0], [0.0, 8.569, 0.0], [0.059, 3.004, 28.736]], "atoms": ["Ga -0.438 2.454 -2.847", "N 8.030 2.478 -2.873", "Ga 2.145 4.223 -2.535", "N 0.191 4.278 -2.516", "Ga 7.357 4.273 -2.485", "N 5.405 4.291 -2.458", "Ga -0.511 7.978 -1.795", "N 2.821 8.025 -1.867", "Sc 4.872 7.935 -1.841", "N 7.915 7.965 -1.796", "Ga 2.192 1.221 -1.527", "N 0.189 1.210 -1.485", "Ga 7.359 1.264 -1.535", "N 5.397 1.302 -1.608", "Ga -0.422 4.930 -0.784", "N 2.777 4.763 -0.797", "Ga 4.759 4.889 -0.730", "N 8.010 4.908 -0.782", "Sc 2.243 6.712 -0.410", "N 0.133 6.745 -0.443", "Ga 7.352 6.664 -0.423", "N 5.330 6.659 -0.291", "Ga 0.308 1.838 0.370", "N 2.340 1.780 0.368", "Sc 5.350 1.851 0.371", "N 7.449 1.891 0.296", "Ga 2.848 3.594 0.757", "N -0.339 3.623 0.691", "Ga 8.079 3.640 0.704", "N 4.819 3.751 0.832", "Ga 0.256 7.363 1.411", "N 2.234 7.398 1.522", "Ga 5.492 7.276 1.548", "N 7.465 7.246 1.401", "Ga 2.892 0.589 1.842", "N -0.267 0.625 1.772", "Sc 8.068 0.597 1.754", "N 4.858 0.505 1.907", "Ga 0.260 4.232 2.431", "N 2.194 4.143 2.485", "Ga 5.527 4.267 2.536", "N 7.481 4.240 2.460", "N -0.354 6.062 2.695", "Ga 8.102 6.064 2.760"]}, "run_times": ["r²SCAN+rVV10 relaxation of the unit cell, with starts or steps proposed by the learned potential PET-MAD, and its Berry phases (4 atoms): 25 s on 8 vCPUs (AMD EPYC).", "r²SCAN+rVV10 relaxations and elastic bands of a clean wall in the DFT code, with starts or steps proposed by the learned potential PET-MAD (108 atoms): 1,706 s on 8 vCPUs (AMD EPYC).", "r²SCAN+rVV10 single points, with a search for lower electronic states (108 atoms): 219 s on 8 vCPUs (AMD EPYC).", "r²SCAN+rVV10 relaxations of the alloy's two single domains, in the DFT code, with starts or steps proposed by the learned potential PET-MAD (216 atoms): 274 s on 16 vCPUs (AMD EPYC).", "r²SCAN+rVV10 relaxations of the alloy with the wall at one place, in the DFT code, with starts or steps proposed by the learned potential PET-MAD, 5 runs (216 atoms): 188 to 458 s each on 16 vCPUs (AMD EPYC, AMD EPYC 9755, Intel Xeon).", "r²SCAN+rVV10 elastic bands of one step of the wall, in the DFT code, with starts or steps proposed by the learned potential PET-MAD, 3 runs (216 atoms): 2,028 to 2,273 s each on 16 vCPUs (AMD EPYC, Intel Xeon).", "r²SCAN+rVV10 single points, with a search for lower electronic states (216 atoms): 2,454 s on 16 vCPUs (AMD EPYC).", "r²SCAN relaxation of the unit cell, with starts or steps proposed by the learned potential PET-MAD, and its Berry phases (4 atoms): 25 s on 8 vCPUs (AMD EPYC).", "r²SCAN single points, with a search for lower electronic states (216 atoms): 1,755 s on 16 vCPUs (AMD EPYC).", "PBEsol relaxation of the unit cell, with starts or steps proposed by the learned potential PET-MAD, and its Berry phases (4 atoms): 22 s on 8 vCPUs (AMD EPYC).", "PBEsol single points, with a search for lower electronic states (216 atoms): 424 s on 16 vCPUs (AMD EPYC).", "LDA relaxation of the unit cell, with starts or steps proposed by the learned potential PET-MAD, and its Berry phases (4 atoms): 28 s on 8 vCPUs (AMD EPYC).", "LDA single points, with a search for lower electronic states (216 atoms): 1,116 s on 16 vCPUs (Intel Xeon).", "HSE06 relaxation of the unit cell, with starts or steps proposed by the learned potential PET-MAD (4 atoms): 28 s on 8 vCPUs (AMD EPYC).", "HSE06 single points, with a search for lower electronic states (216 atoms): 253 s on one H100."]}